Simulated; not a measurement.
{"formula": "Cs2Mg2SbAs", "space_group": "P4mm", "property": "relaxed structure and formation energy", "method": {"name": "r²SCAN+rVV10", "program": "dft"}, "notes": ["The values with spin–orbit coupling rest on a further run, with no atom moved. All the others leave it out.", "The hull is built from a list of measured and predicted phases of these elements, in the same method. Most of those were relaxed by a learned potential and then loosely by DFT, which in a few left the potential's cell as it was.", "A label such as Cs1 counts that element's sites, in the structure's order.", "The formation energy is relative to bcc Cs, hcp Mg, rhombohedral Sb and grey As.", "Our list of phases has no other structure of this formula, so none was compared.", "The gap in r²SCAN+rVV10 is typically 20 to 30% too narrow, by our tests.", "With spin–orbit coupling a gap in r²SCAN+rVV10 is usually too narrow, so it needn't be nearer the real one than the gap without."], "structure": {"cell": {"a": 4.759, "c": 8.705}, "sites": [["Cs", "1a", 0, 0, 0], ["Cs", "1b", 0.5, 0.5, 0.2771], ["Mg", "2c", 0.5, 0, 0.6542], ["Sb", "1a", 0, 0, 0.4672], ["As", "1b", 0.5, 0.5, 0.8163]], "relaxed_in": "r²SCAN+rVV10", "before_relaxation": {"source": "a calculated one from the Open Quantum Materials Database", "space_group": "P4mm", "cell": {"a": 4.804, "c": 9.197}, "sites": [["Cs", "1a", 0, 0, 0], ["Cs", "1b", 0.5, 0.5, 0.3165], ["Mg", "2c", 0.5, 0, 0.6694], ["Sb", "1a", 0, 0, 0.4889], ["As", "1b", 0.5, 0.5, 0.8243]]}}, "values": {"formation_energy_eV_per_atom": -0.793, "energy_above_hull_meV_per_atom": 15, "cohesive_energy_eV_per_atom": 2.63, "band_gap_eV": 1.25, "gap_is_direct": false, "least_direct_gap_eV": 1.33, "density_g_per_cm3": 4.3, "volume_Å3_per_atom": 32.86, "magnetic_order": "none", "formation_energy_with_spin_orbit_eV_per_atom": -0.794, "band_gap_with_spin_orbit_eV": 1.09, "least_direct_gap_with_spin_orbit_eV": 1.17, "dimensions_of_bonding": 3, "is_polar": true, "nearest_neighbours_Å": {"Mg–As": 2.77, "Mg–Sb": 2.88, "Cs–As": 3.73, "Cs–Sb": 3.75}, "neighbours": {"Cs1": "4 As at 3.73 Å, 4 Mg at 3.84 Å, 1 Sb at 4.07 Å and 4 Cs at 4.14 Å [1 more Sb at 4.64 Å]", "Cs2": "4 Sb at 3.75 Å, 1 As at 4.01 Å, 4 Mg at 4.05 Å and 4 Cs at 4.14 Å [1 more As at 4.69 Å]", "Mg": "2 As at 2.77 Å, 2 Sb at 2.88 Å, 4 Mg at 3.37 Å and 4 Cs (2 at 3.84 and 2 at 4.05 Å)", "Sb": "4 Mg at 2.88 Å and 5 Cs (4 at 3.75 and 1 at 4.07 Å) [1 more Cs at 4.64 Å]", "As": "4 Mg at 2.77 Å and 5 Cs (4 at 3.73 and 1 at 4.01 Å)"}, "lowest_mixture_of_other_formulas": [{"formula": "CsMgAs", "space_group": "P4/nmm", "share_of_atoms": 0.5, "formation_energy_eV_per_atom": -0.858, "structure_is_by_analogy": true}, {"formula": "CsMgSb", "space_group": "P4/nmm", "share_of_atoms": 0.5, "formation_energy_eV_per_atom": -0.757, "structure_is_by_analogy": true}], "energy_above_that_mixture_meV_per_atom": 15}, "notes_on_the_results": {"notes": ["DFT reaches this structure both by itself and after a learned potential has taken the relaxation's first steps. No distortion of lower symmetry was looked for, except any that an order of spins or orbitals brings, so the crystal may be unstable against one.", "No moments survive from a start with parallel spins.", "The band gap is indirect, from Z to Γ. The least direct gap lies at Γ."], "on_the_method": {"known_error": "On compounds with a large volume per atom in our tests, it missed measured formation enthalpies by 0.06 eV per atom and volumes by 1.7% on average. Its competing phases and elements may have used any of our builds. Put on one zero, their energies agreed within 0.13 meV per atom in nine of ten, but about one magnetic run in fifty ended in another state."}}, "run_times": {"relaxation_and_ground_state": ["The learned potential PET-MAD, first guess at the structure, which DFT may not use (6 atoms): 14 s on 4 vCPUs (Intel Xeon).", "r²SCAN+rVV10 single point, 4 runs (6 atoms): from 5 s (36 k-points) to 18 s (75 k-points, spin-polarised) on 4 vCPUs (Intel Xeon), summing to 41 s.", "r²SCAN+rVV10 relaxation, 2 runs (6 atoms, 5 steps): 8 s (36 k-points) and 9 s (75 k-points) on 4 vCPUs (Intel Xeon).", "r²SCAN+rVV10 single point with band energies, 2 runs (6 atoms, 75 k-points): 7 s (bands at 12 k-points) and 16 s (bands at 59 k-points) on 4 vCPUs (Intel Xeon).", "r²SCAN+rVV10+SOC single point with band energies (6 atoms, 36 k-points, bands at 11 k-points): 20 s on 4 vCPUs (Intel Xeon).", "r²SCAN+rVV10+SOC single point with band energies (6 atoms, 36 k-points, with a search for the band edges over many further k-points): 7 s on 16 vCPUs (Intel Xeon).", "Together these used 9.5 vCPU-minutes."]}}